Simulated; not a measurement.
{"material": "amorphous Al₅₃Hf₃₆Si₁₁ oxide", "nominal_atomic_percent": {"Al": 19.38, "Hf": 13.16, "O": 63.44, "Si": 4.02}, "how_its_cells_were_made": "The learned potential PET-MAD-S 1.6 cooled 6 melts of about 100 atoms (starting temperature 3900 to 4400 K) at 87 to 96 K/ps, with its pressure corrected to DFT's, to 45% of their starting temperature, and then to 300 K in a few ps. VASP, in r²SCAN+rVV10 without spin, then relaxed each glass's atoms and volume at 0 K. Springs kept the hot anions from pairing. So fast a quench leaves more disorder than a real glass has, and the composition may really crystallise or unmix.", "cells": 6, "density": {"method": "The volume that VASP's r²SCAN+rVV10 gave after the learned potential's quench.", "known_error": "It was 4% from the measured density (root mean square) in 45 oxide glasses and dense films.", "g_per_cm3": 5.64}, "thermal_conductivity": {"method": "Calculated by the harmonic theory of Allen and Feldman, in r²SCAN+rVV10 without spin, by our plane-wave PAW DFT code. That relaxed each cell's atoms again at its volume, to 0.003 eV/Å, and found its force constants by perturbation theory, at 500 eV and Γ. They were interpolated to 4×4×4 wavevectors, with the long-ranged forces of the Born charges. A mode's diffusivity sums its couplings to the others by the heat flux, and we gave that sum's delta function a Gaussian's standard deviation of 1.3 to 1.4 meV, which is four spacings of the lower half of the modes. The modes have Bose–Einstein statistics, and the structure is frozen at every temperature. Anharmonicity, the long free paths of sound waves, any electrons' heat and a film's interfaces are left out.", "known_error": "It usually reads low, and it failed its check on films. For about 55 bulk oxide glasses at room temperature, it gave a median 0.8 of the measured value, and 0.65 to 1.1 for eight in ten. About a quarter of those were measured as diffusivities, which we multiplied by our own heat capacities. For 19 oxide and nitride films the median was 0.8 too, but that range was 0.5 to 1.6, and it predicted the changes between one laboratory's films no better than assuming none. In–Zn and In–Ga–Zn oxides read 0.45 to 0.75, and no oxide of Hf or Zr could be checked. Other temperatures are nearly unchecked, and the cold values can be much lower still, as Si₃N₄'s was at 100 K.", "numerical_tests": "In tests on three to fourteen oxide cells each, other k-points, a higher cutoff or HSE06 moved the value at 300 K by under 2%. Twice the atoms moved Al₂O₃'s by 2%, and SiO₂'s by −1 ± 8%. VASP's force constants, with our own sum, agreed within 3% in two cells.", "cautions": ["Some of these results are doubtful; see the notes after them."], "at_300_k_w_per_m_k": 0.876, "its_standard_error_over_the_cells": 0.02, "by_cell_at_300_k_w_per_m_k": {"1": 0.952, "2": 0.881, "3": 0.835, "4": 0.879, "5": 0.858, "6": 0.85}, "thermal_diffusivity_at_300_k_mm2_per_s": 0.366, "by_temperature_w_per_m_k": {"100 K": 0.365, "150 K": 0.546, "200 K": 0.688, "250 K": 0.796, "300 K": 0.876, "400 K": 0.98, "500 K": 1.04, "600 K": 1.08}, "notes_on_the_results": {"cautions": ["In cell 3, some interpolated modes away from Γ are imaginary, and are left out."]}}, "minimum_thermal_conductivity": {"method": "Cahill and Pohl's formula, for comparison, with the speeds of sound from Voigt's averages of VASP's r²SCAN+rVV10 elastic constants. For those a learned potential proposed how the ions follow a strain.", "known_error": "For about 75 oxides and nitrides, the value at 300 K was a median 1.0 times the measured one, and 0.7 to 1.6 for eight in ten. Such cells' Young's moduli average about a fifth under the measured ones, so the speeds are probably a tenth low.", "longitudinal_and_transverse_speeds_km_per_s": [5.76, 3.11], "at_300_k_w_per_m_k": 1.1, "at_high_temperature_w_per_m_k": 1.3}, "thermodynamics": {"method": "Our harmonic sums over the same r²SCAN+rVV10 modes of our DFT code, at constant volume.", "known_error": "They weren't checked against measurements. They leave out anharmonicity, expansion, the glass transition and the configurational entropy.", "heat_capacity_j_per_g_k": {"100 K": 0.149, "150 K": 0.239, "200 K": 0.315, "250 K": 0.376, "300 K": 0.424, "400 K": 0.489, "500 K": 0.529, "600 K": 0.554}, "vibrational_entropy_at_300_k_j_per_k_and_mole_of_atoms": 16.1, "zero_point_energy_mev_per_atom": 83.4}, "vibrations": {"method": "Our sums over the same harmonic r²SCAN+rVV10 modes and Allen–Feldman diffusivities of our DFT code, with the cells pooled. A participation ratio is 1 where all atoms share a mode's energy equally.", "known_error": "They weren't checked against measurements. In four cells of various glasses, VASP's wavenumbers agreed within about 5 cm⁻¹ (root mean square). So small a cell describes the lowest band poorly, and overstates a localised mode's participation ratio.", "columns": ["per cent of the modes", "their mean diffusivity in mm²/s", "per cent of the conductivity at 300 K", "their mean participation ratio at Γ", "per cent of the infrared intensity at Γ, by the Born charges of every cell"], "by_wavenumber_per_cm": {"0 to 100": [6.3, 0.61, 15.1, 0.16, 0.5], "100 to 200": [13.5, 0.383, 19.8, 0.3, 3.3], "200 to 300": [14.2, 0.379, 19.2, 0.43, 7.6], "300 to 400": [13.8, 0.366, 16.1, 0.43, 11.8], "400 to 500": [13.0, 0.34, 12.3, 0.39, 15.5], "500 to 600": [11.3, 0.301, 7.9, 0.36, 15.8], "600 to 700": [8.9, 0.273, 4.6, 0.3, 14.0], "700 to 800": [7.5, 0.238, 2.7, 0.23, 12.8], "800 to 900": [6.1, 0.215, 1.6, 0.16, 8.8], "900 to 1000": [3.4, 0.155, 0.5, 0.08, 5.2], "1000 to 1100": [1.8, 0.114, 0.1, 0.05, 4.0], "1100 to 1200": [0.3, 0.069, 0.0, 0.03, 0.8]}}, "dielectric_response": {"method": "Perturbation theory in r²SCAN+rVV10 by our DFT code, on a shifted 2×2×2 mesh, with the ions' part from the harmonic modes at Γ. One soft mode can dominate that part in a cell, so these are medians over every cell.", "known_error": "These weren't themselves checked against measurements. In 356 oxide cells both constants were a median 2% above those of a method in VASP, whose static constant erred by about 25% against measured oxides. That one was 1.6 to 1.8 times too high for five of nine films with much La or Zr, and only 0.4 to 0.6 of the four highest measured constants, those of Nb₂O₅, SrTa₂O₆, LaLuO₃ and a bismuth borate.", "electronic_dielectric_constant": 3.33, "static_dielectric_constant": 11.4, "mean_born_charges_e": {"Al": 2.89, "Hf": 4.65, "O": -2.06, "Si": 3.37}}, "run_times": ["r²SCAN+rVV10 relaxation, perturbation theory with a field and Allen–Feldman sums in our DFT code, 6 runs (96 to 104 atoms): 473 to 588 s each on 16 vCPUs (AMD EPYC)."]}